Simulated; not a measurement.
{"formula": "InSbTe3", "space_group": "R3m", "property": "effective masses", "method": {"name": "r²SCAN+rVV10 without spin–orbit coupling or phonons, as the bare bands' conductivity masses, averaged over each edge's carriers at 300 K", "program": "The DFT code and BoltzTraP2 26.3.1", "known_error": "In our tests against HSE06 with spin–orbit coupling, r²SCAN's mean masses were 8% off for the electrons of 12 semiconductors and 13% off for the holes of nine, which were mostly too light."}, "notes": ["A carrier's mass is the harmonic mean over directions.", "The distance to the next band is the least at one k-point, among the states within 0.1 eV of the edge.", "Spin–orbit coupling on its heavy atoms can change the masses markedly.", "Coordinates of k are in the reciprocal axes of the conventional cell.", "The remaining notes are on the crystal's structure and ground state.", "Without spin–orbit coupling, a narrow gap in r²SCAN+rVV10 of a compound of Sb, Te, Hg or Tl can be too wide as well as too narrow.", "With spin–orbit coupling a gap in r²SCAN+rVV10 is usually too narrow, so it needn't be nearer the real one than the gap without."], "structure": {"cell": {"a": 4.277, "c": 30.42}, "sites": [["In", "3a", 0, 0, 0], ["Sb", "3a", 0, 0, 0.205], ["Te", "3a", 0, 0, 0.3826], ["Te", "3a", 0, 0, 0.604], ["Te", "3a", 0, 0, 0.8165]], "relaxed_in": "r²SCAN+rVV10", "starting_structure": "a calculated one, made by putting other elements into a structure from the Materials Project or the Crystallography Open Database and relaxing it with the learned potential PET-OMat"}, "values": {"electron_mass_mₑ": 0.21, "electron_masses_by_direction_mₑ": {"in the ab plane": 0.22, "along c": 0.19}, "electron_density_of_states_mass_mₑ": 0.79, "effective_density_of_conduction_states_at_300_K_per_cm3": 1.8e+19, "conduction_bottom_at": "near k = (0, 0.43, 0.5)", "distance_to_the_next_conduction_band_eV": 1.75, "hole_mass_mₑ": 0.39, "hole_masses_by_direction_mₑ": {"in the ab plane": 0.37, "along c": 0.44}, "hole_density_of_states_mass_mₑ": 1.3, "effective_density_of_valence_states_at_300_K_per_cm3": 3.6e+19, "valence_top_at": "near k = (0, 0.07, 1.41)", "distance_to_the_next_valence_band_eV": 0.62}, "ground_state": {"method": "r²SCAN+rVV10", "program": "dft", "energy_above_hull_meV_per_atom": 12, "magnetic_order": "none"}, "run_times": {"this_property": ["r²SCAN+rVV10 single point with band energies, 2 runs (5 atoms, 169 k-points): 20 s (bands at 2 k-points) and 35 s (bands at 48 k-points) on 4 vCPUs (Intel Xeon).", "r²SCAN+rVV10 single point with band energies, 5 runs (5 atoms, 169 k-points): from 9 s (bands at 247 k-points) to 25 s (bands at 320 k-points) on 16 vCPUs (AMD EPYC), summing to 67 s.", "BoltzTraP2, band interpolation and Boltzmann transport (5 atoms, 2 bands, 771 irreducible k-points): 33 s on 4 vCPUs (Intel Xeon).", "Together these used 24 vCPU-minutes."]}}